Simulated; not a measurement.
{"formula": "NbO2F", "space_group": "P2_12_12_1", "property": "orbital make-up of the electronic states", "method": {"name": "r²SCAN, with Löwdin's projections of the states", "program": "our DFT code", "known_error": "In our tests on 61 crystals, our DFT code and VASP agreed within 0.05 eV on a centre and 1 point on a share nine times in ten, but another choice of orbitals often changes a share by 10 to 60% of itself, and typically moves a centre by 0.1 eV, or by 0.3 for an early metal's d and 0.7 for a metal's p."}, "notes": ["Our DFT code projects the states on free atoms' orbitals, made orthogonal by Löwdin's method, and our own script averages over energy, so counts and shares are approximate.", "A shell's centre is the mean energy of the middle 80% of its filled states, over all its element's atoms, and its marks are the means around their 10% and 90% points. Its count includes its share of the bonds, so a formally empty shell has one too.", "What a shell has below the lowest energy that is counted, as in the 2s bands of N, O and F, is left out, so its count can be short.", "Energies are from the valence-band top, and states are counted down to −12 eV. A shell may have gaps between its marks, so its centre is a mean and needn't be a level. Weight in a distant band can pull a mark far out, and the centre too.", "The shares of the highest filled and the lowest empty state are means over any states that are degenerate with them. Those within 0.3 eV can differ, since a flatter band nearby can outweigh that state.", "The rest of the states lies in shells that aren't named, such as most elements' outer s, or in no orbital, as between the atoms. Most metals' empty p shells aren't projected on, so their neighbours' counts and shares take in part of that weight.", "The remaining notes are on the crystal's structure and ground state.", "In a wide-gap oxide of Ti, V, Nb, Ta, Mo or W, the gap in r²SCAN is typically 0 to 15% below the measured edge of absorption, by our tests."], "caution": "The crystal's structure or ground state is in some doubt; see the notes after the results.", "values": {"filled_shells": {"Nb 4d": {"electrons_per_atom": 2.4, "centre_eV": -3.4, "lower_mark_eV": -5.1, "upper_mark_eV": -1.4}, "O 2p": {"electrons_per_atom": 4.7, "centre_eV": -1.93, "lower_mark_eV": -4.2, "upper_mark_eV": -0.3}, "F 2p": {"electrons_per_atom": 5.6, "centre_eV": -3.2, "lower_mark_eV": -5.0, "upper_mark_eV": -1.6}}, "shares_within_0.3_eV_of_the_valence_band_top_percent": {"O 2p": 93, "F 2p": 4, "Nb 4d": 2, "the rest": 1}, "shares_within_0.3_eV_of_the_conduction_band_bottom_percent": {"Nb 4d": 88, "O 2p": 7, "F 2p": 2, "the rest": 2}, "shares_of_the_highest_filled_state_percent": {"O 2p": 96, "F 2p": 2, "Nb 4d": 1, "the rest": 1}, "shares_of_the_lowest_empty_state_percent": {"Nb 4d": 94, "O 2p": 4, "F 2p": 1, "the rest": 1}}, "structure": {"cell": {"a": 4.715, "b": 4.987, "c": 8.806}, "sites": [["Nb", "4a", 0.2104, 0.2658, 0.1528], ["O", "4a", -0.0058, 0.5668, 0.1851], ["O", "4a", 0.0021, 0.6192, 0.5021], ["F", "4a", 0.0021, 0.051, 0.6903]], "relaxed_in": "r²SCAN", "starting_structure": "a calculated one from the Alexandria database"}, "ground_state": {"method": "r²SCAN", "program": "our DFT code", "energy_above_hull_meV_per_atom": 47, "magnetic_order": "none"}, "notes_on_the_results": {"notes": ["The remaining notes are on the crystal's structure and ground state.", "The crystal's relaxation moved far from the starting structure.", "The crystal lies 47 meV per atom above another structure of this formula, one from our own calculations in space group P3_121."]}, "run_times": {"this_property": ["Our DFT code, r²SCAN single point with density of states (16 atoms, 90 k-points, 924-point k-mesh for the density of states): 47 s on 16 vCPUs (Intel Xeon)."]}}